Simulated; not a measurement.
{"formula": "V6ZnGa2", "space_group": "P-1", "property": "magnetic ground state among collinear orders", "method": {"name": "r²SCAN", "program": "dft", "known_error": "On metals of V to Ni other than oxides and halides in our tests, it told rightly whether a magnet has a net moment or is an antiferromagnet in 82 of 96, made strong magnets' net moments 14% too large on average, and gave moments to 13 of 22 that have no magnetic order. Its competing phases and elements may have used any of our builds. Put on one zero, their energies agreed within 0.13 meV per atom in nine of ten, but about one magnetic run in fifty ended in another state."}, "notes": ["The moments are spins alone, and a site's is that within a sphere whose radius is about 0.4 of its atom's shortest bond.", "A label such as V1 counts that element's sites, in the structure's order.", "Plain r²SCAN's moments in the antiferromagnetic metals that we tested were about right where the measured ones are large, but 1 to 2 μB too high where those are about 2 μB or less. Plain r²SCAN also gives moments, small or large, to many metals that have no magnetic order."], "caution": "Some of these results are doubtful; see the notes after them.", "structure": {"cell": {"a": 2.594, "b": 6.685, "c": 7.42, "alpha": 102.56, "beta": 92.06, "gamma": 93.41}, "sites": [["V", "2i", 0.2512, 0.6547, 0.1059], ["V", "2i", 0.4008, 0.9975, 0.6728], ["V", "2i", 0.449, 0.3439, 0.2323], ["Zn", "1a", 0, 0, 0], ["Ga", "2i", 0.05, 0.3126, 0.5577]], "relaxed_in": "r²SCAN", "starting_structure": "a calculated one from the Alexandria database"}, "values": {"magnetic_order": "antiferromagnetic", "kind_of_order_is_decided_in_this_method": true, "net_moment_μB_per_formula_unit": 0.0, "site_moments_μB": {"V1": [0.87, -0.87], "V2": [1.33, -1.33], "V3": [1.14, -1.14]}, "list_of_orders": [{"order": "the ground state's order (spins opposed in all of the V1–V3 pairs at 2.53 Å and all of the V1–V1 pairs at 2.56 Å)", "energy_meV_per_magnetic_atom": -38}, {"order": "spins opposed in all of the V1–V3 pairs at 2.53 Å and none of the V1–V1 pairs at 2.56 Å", "energy_meV_per_magnetic_atom": -28}, {"order": "parallel spins (0.4 μB on only 1/3 of the V)", "energy_meV_per_magnetic_atom": 0}]}, "ground_state": {"method": "r²SCAN", "program": "dft", "energy_above_hull_meV_per_atom": 118}, "notes_on_the_results": {"notes": ["By their coarse meshes of k-points, the list's energies can be several meV off.", "Spins are opposed in all of the V1–V3 pairs at 2.53 Å and in all of the V1–V1 pairs at 2.56 Å.", "This is the lowest state found from 51 collinear starts. The list's distances and energies, per V, are from rougher runs with fewer k-points, on one structure close to the final one. With the two compared states relaxed and with the full k-points, this state lies 25 meV per V below parallel spins."]}}